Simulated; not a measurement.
{"formula": "HfZr4TiSi4", "space_group": "P4/m", "property": "magnetic moments under pressure", "method": {"name": "r²SCAN, from cells of slightly less and more volume with the shape and atoms relaxed, at 0 K", "program": "dft", "known_error": "In our tests of r²SCAN on three strongly magnetic metals, the net moment's fall with pressure was within 12% of the measured one in two of them, but three times too small in YFe₂, and in 29 crystals whose d ln m/d ln V was 1 or more, another meta-GGA found no magnetic order in half, and typically differed by a factor of two in the rest."}, "notes": ["The values leave out spin–orbit coupling.", "The remaining notes are on the crystal's structure and ground state.", "r²SCAN can give a metal moments that are too large, or that the real one lacks, and can choose the wrong order."], "values": {"log_moment_slope_with_log_volume": 2.47, "hydrostatic_bulk_modulus_GPa": 140}, "structure": {"cell": {"a": 6.968, "c": 3.737}, "sites": [["Hf", "1a", 0, 0, 0], ["Zr", "4k", 0.1755, 0.3283, 0.5], ["Ti", "1c", 0.5, 0.5, 0], ["Si", "4j", 0.1252, 0.623, 0]], "relaxed_in": "r²SCAN", "starting_structure": "a calculated one, made by putting other elements into a structure from the Materials Project or the Crystallography Open Database and relaxing it with the learned potential PET-OMat"}, "ground_state": {"method": "r²SCAN", "program": "dft", "energy_above_hull_meV_per_atom": 15, "magnetic_order": "antiferromagnetic"}, "notes_on_the_results": {"notes": ["With 2% less and more volume (steps of 0.02 in ln V), and the shape and atoms relaxed, in the same magnetic order, the pressure changes by +2.91 and −2.69 GPa, which is a bulk modulus of 140 GPa. Each 1% of volume changes a by 0.31% and c by 0.39%.", "The integral of the spin density's size, which is 0.18 μB per atom, changes by −5.11% when squeezed and by +4.76% when stretched, so d ln m/d ln V is 2.47."]}, "run_times": {"this_property": ["r²SCAN relaxation in a fixed cell, 5 runs (20 atoms, 250 k-points, spin-polarised): from 36 s (1 step) to 72 s (3 steps) on 16 vCPUs (AMD EPYC), summing to 4.4 min."]}}